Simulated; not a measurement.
{"formula": "NiGe(BO3)2", "space_group": "R-3", "property": "refractive index and optical absorption", "method": {"name": "r²SCAN+U by independent particles, moved to HSE06's gap, without excitons, local fields, phonons or spin–orbit coupling", "program": "dft", "known_error": "We have no test on magnets, and in our tests on 54 other crystals with direct gaps over 1.2 eV, it missed the refractive index measured below the gap by 3% on average."}, "notes": ["In a magnet one shift for all transitions is crude, and those within an ion's own shell, which colour many such crystals, are missing.", "The onsets share the error of HSE06's gap. In our tests on 44 magnetic insulators of 3d metals, HSE06 missed the measured gap, mostly an edge of absorption, by 0.7 eV on average, and was usually too wide.", "Coordinates of k are in the reciprocal axes of the conventional cell.", "The remaining notes are on the crystal's structure and ground state.", "In our tests on oxides of divalent Mn or Ni, the gap in r²SCAN with a U was mostly too narrow, by up to 1.8 eV.", "r²SCAN+U can choose the wrong magnetic order, or give one to a crystal that really has none."], "caution": "The crystal's structure or ground state is in some doubt; see the notes after the results.", "values": {"refractive_index_at_long_wavelengths": 1.82, "electronic_permittivity": 3.32, "refractive_index_at_589_nm": 1.84, "refractive_index_at_589_nm_by_polarisation": {"across c": 1.87, "along c": 1.79}, "birefringence_at_long_wavelengths": 0.079, "birefringence_at_589_nm": 0.083, "abbe_number": 61, "onset_of_direct_absorption_at_1_per_μm_eV": 5.9, "onset_above_band_gap_eV": 0.18, "onset_of_direct_absorption_at_10_per_μm_eV": 6.37, "direct_absorption_at_589_nm_per_μm": 0, "efficiency_of_an_ideal_solar_cell_0.5_μm_thick_by_direct_absorption_percent": 0.0}, "structure": {"cell": {"a": 4.568, "c": 14.249}, "sites": [["Ni", "3a", 0, 0, 0], ["Ge", "3b", 0, 0, 0.5], ["B", "6c", 0, 0, 0.2433], ["O", "18f", 0.0209, 0.3111, 0.2447]], "relaxed_in": "r²SCAN+U (U = 2.4 eV on Ni)", "starting_structure": "a calculated one from the Open Quantum Materials Database"}, "ground_state": {"method": "r²SCAN+U", "program": "dft", "energy_above_hull_meV_per_atom": 0, "magnetic_order": "ferromagnetic", "kind_of_order_is_decided_in_this_method": false}, "notes_on_the_results": {"notes": ["Every transition is moved up by 1.23 eV, which makes the least direct gap 5.84 eV, as in HSE06. The band gap in HSE06 is 5.72 eV, and without a phonon or the flip of a spin nothing is absorbed between the two.", "The transition across r²SCAN+U's least direct gap, at a point near k = (0.12, 0.25, 0.89), is weak: its Kane energy 2|p|²/m is 0.02 eV, as a mean over polarisations (0.03 across c and 0.01 along c). The first transition at that point whose mean Kane energy is 1 eV or more lies 2.45 eV higher.", "The polarisations' onsets lie close together: their spread, from where one reaches 1 per μm to where all do, is 0.04 eV.", "Up to 13 eV, the mean ε₂, smoothed, has peaks of 2.2 at 8.0 eV, 3.7 at 10.1 eV and 3.2 at 12.0 eV.", "The remaining notes are on the crystal's structure and ground state.", "The magnetic order is undecided, since the lowest states are too close to rank with confidence.", "The gap depends on the order: in r²SCAN+U and on the same k-points, another state, with opposed spins and no net moment, has a gap that is 0.15 eV wider."]}, "run_times": {"this_property": ["HSE06 single point with band energies (10 atoms, 4×4×4 k-mesh, bands at 3 k-points, spin-polarised): 18 s on 16 vCPUs (AMD EPYC).", "r²SCAN+U single point with independent-particle optics, 2 runs (10 atoms, 8×8×8 k-mesh, spin-polarised): 17 s (1 k-point for the optics, 22 empty bands) and 2.2 min (28 empty bands) on 16 vCPUs (AMD EPYC).", "Together these used 45 vCPU-minutes."]}}